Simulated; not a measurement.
{"formula": "Ca(N2H4)2(BH4)2", "space_group": "C2/m", "property": "refractive index and optical absorption", "method": {"name": "r²SCAN+rVV10 by independent particles, moved to HSE06's gap, without excitons, local fields, phonons or spin–orbit coupling", "program": "dft", "known_error": "In our tests on 54 crystals with direct gaps over 1.2 eV, it missed the refractive index measured below the gap by 3% on average, while Abbe numbers were about a quarter too high, and absorption near the edge was often only half the measured."}, "notes": ["Local fields would lower the index and the absorption most for light polarised perpendicular to its chains.", "The onsets share the error of HSE06's gap. In our tests on 19 crystals other than halides to which it gave over 6 eV, HSE06 missed the measured gap, mostly an edge of absorption, by 0.65 eV on average, and was usually too narrow.", "Coordinates of k are in the reciprocal axes of the conventional cell.", "The remaining notes are on the crystal's structure and ground state.", "The gap in r²SCAN+rVV10 is typically 20 to 30% too narrow, by our tests."], "values": {"refractive_index_at_long_wavelengths": 1.61, "electronic_permittivity": 2.6, "refractive_index_at_589_nm": 1.63, "refractive_index_at_589_nm_by_polarisation": {"at 31° from c": 1.61, "along b": 1.62, "at 11° from a": 1.66}, "birefringence_at_long_wavelengths": 0.043, "birefringence_at_589_nm": 0.044, "abbe_number": 54, "onset_of_direct_absorption_at_1_per_μm_eV": 7.35, "onset_above_band_gap_eV": 0.11, "onset_of_direct_absorption_at_10_per_μm_eV": 7.57, "direct_absorption_at_589_nm_per_μm": 0, "efficiency_of_an_ideal_solar_cell_0.5_μm_thick_by_direct_absorption_percent": 0.0}, "structure": {"cell": {"a": 9.799, "b": 8.539, "c": 4.561, "beta": 109.42}, "sites": [["Ca", "2a", 0, 0, 0], ["B", "4i", 0.2877, 0, 0.0165], ["N", "8j", 0.0479, 0.2095, 0.4087], ["H", "4i", 0.2923, 0, 0.7516], ["H", "4i", 0.4087, 0, 0.2072], ["H", "8j", 0.0456, 0.3181, 0.3124], ["H", "8j", 0.1493, 0.1949, 0.5643], ["H", "8j", 0.224, 0.118, 0.0556]], "relaxed_in": "r²SCAN+rVV10", "starting_structure": "a calculated one from the Materials Cloud three-dimensional crystals database, as copied in the data set Massive Atomic Diversity"}, "ground_state": {"method": "r²SCAN+rVV10", "program": "dft", "energy_above_hull_meV_per_atom": 180, "magnetic_order": "none"}, "notes_on_the_results": {"notes": ["Every transition is moved up by 1.07 eV, which makes the least direct gap 7.32 eV, as in HSE06. The band gap in HSE06 is 7.24 eV, and without phonons nothing is absorbed between the two.", "The transition across r²SCAN+rVV10's least direct gap, at a point near k = (0, 0.12, 0.5), is weak: its Kane energy 2|p|²/m is 0.64 eV, as a mean over polarisations. The first transition at that point whose mean Kane energy is 1 eV or more lies 0.63 eV higher.", "Some polarisation reaches 1 per μm at 7.32 eV, and at 7.46 eV all of them do, a spread of 0.14 eV. The first polarisation lies along b and the last nearly perpendicular to the bc plane, 90° apart.", "Up to 14 eV, the mean ε₂, smoothed by 0.1 eV, has peaks of 3.2 at 8.7 eV, 3.3 at 9.8 eV, 3.1 at 10.4 eV and 2.8 at 12.4 eV."]}, "run_times": {"this_property": ["HSE06 single point with band energies (23 atoms, 36 k-points, bands at 9 k-points): 9 s on 16 vCPUs (AMD EPYC).", "r²SCAN+rVV10 single point with independent-particle optics (23 atoms, 96 k-points, 48-point k-mesh for the optics, 83 bands, k·p interpolation between the k-points): 18 s on 16 vCPUs (AMD EPYC).", "r²SCAN+rVV10 single point with independent-particle optics (23 atoms, 96 k-points, 1 k-point for the optics, 43 empty bands): 9 s on 16 vCPUs (AMD EPYC).", "Together these used 9.6 vCPU-minutes."]}}